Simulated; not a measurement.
{"formula": "MgB4O5(OH)4·7H2O", "space_group": "P-1", "property": "effective masses", "method": {"name": "r²SCAN+rVV10 without spin–orbit coupling or phonons, as the bare bands' conductivity masses, averaged over each edge's carriers at 300 K", "program": "The DFT code and BoltzTraP2 26.3.1"}, "notes": ["A carrier's mass is the harmonic mean over directions.", "The distance to the next band is the least at one k-point, among the states within 0.1 eV of the edge.", "A density-of-states mass gives the effective density of states at 300 K, and can lie under the conductivity mass where a band isn't parabolic.", "Values are capped at 50 mₑ. A heavier mass is only rough, and the interpolation's noise can make it far too light.", "Coordinates of k are in the reciprocal axes of the conventional cell.", "The remaining notes are on the crystal's structure and ground state.", "In a crystal of molecules, the gap in r²SCAN+rVV10 was typically 35 to 45% narrower than by G₀W₀ in our tests."], "caution": "Some of these results are doubtful; see the notes after them.", "structure": {"cell": {"a": 7.763, "b": 8.707, "c": 10.455, "alpha": 97.16, "beta": 103.54, "gamma": 108.29}, "sites": [["Mg", "2i", 0.1295, 0.3236, 0.2275], ["H", "2i", 0.0166, 0.1283, 0.3926], ["H", "2i", 0.0541, 0.459, 0.7479], ["H", "2i", 0.0648, 0.7965, 0.3791], ["H", "2i", 0.1088, 0.844, 0.1966], ["H", "2i", 0.1189, 0.8975, 0.9853], ["H", "2i", 0.1421, 1.0033, 0.8744], ["H", "2i", 0.1825, 0.3315, 0.9806], ["H", "2i", 0.1957, 0.2756, 0.492], ["H", "2i", 0.2015, 0.6287, 0.8362], ["H", "2i", 0.214, 0.5051, 0.0643], ["H", "2i", 0.2363, 0.6469, 0.6042], ["H", "2i", 0.2816, 0.8268, 0.1543], ["H", "2i", 0.2965, 0.0987, 0.2041], ["H", "2i", 0.3265, 0.5105, 0.6301], ["H", "2i", 0.3387, 0.5741, 0.427], ["H", "2i", 0.3664, 0.8716, 0.4695], ["H", "2i", 0.4533, 0.2679, 0.2996], ["H", "2i", 0.4686, 0.2677, 0.1098], ["B", "2i", 0.2033, 0.223, 0.7239], ["B", "2i", 0.3088, 0.0354, 0.5889], ["B", "2i", 0.4744, 0.2769, 0.9215], ["B", "2i", 0.4816, 0.6792, 0.3022], ["O", "2i", 0.0264, 0.25, 0.711], ["O", "2i", 0.0747, 0.8951, 0.8883], ["O", "2i", 0.0803, 0.5792, 0.7655], ["O", "2i", 0.1135, 0.2364, 0.3997], ["O", "2i", 0.1354, 0.3878, 0.0438], ["O", "2i", 0.1728, 0.0571, 0.6445], ["O", "2i", 0.204, 0.8967, 0.1514], ["O", "2i", 0.2664, 0.8829, 0.5099], ["O", "2i", 0.2815, 0.2277, 0.8704], ["O", "2i", 0.3389, 0.3477, 0.6806], ["O", "2i", 0.337, 0.5491, 0.332], ["O", "2i", 0.3418, 0.2216, 0.2184], ["O", "2i", 0.337, 0.6101, 0.5898], ["O", "2i", 0.4078, 0.6896, 0.1587], ["O", "2i", 0.4415, 0.7048, 0.9445], ["O", "2i", 0.4802, 0.1583, 0.6097]], "relaxed_in": "r²SCAN+rVV10", "starting_structure": "a calculated one from the Materials Project"}, "values": {"electron_mass_mₑ": 0.58, "electron_masses_by_direction_mₑ": {"at 19° from [1−11]": 0.56, "at 12° from [111]": 0.58, "at 27° from a": 0.61}, "electron_density_of_states_mass_mₑ": 0.58, "effective_density_of_conduction_states_at_300_K_per_cm3": 1.1e+19, "conduction_bottom_at": "Γ", "distance_to_the_next_conduction_band_eV": 1.39, "hole_mass_mₑ": 16, "hole_masses_by_direction_mₑ": {"at 2° from [011]": 5.8, "at 7° from the normal to the bc plane": "over 50", "at 12° from [01−1]": "over 50"}, "hole_density_of_states_mass_mₑ": 14, "effective_density_of_valence_states_at_300_K_per_cm3": 1.3e+21, "valence_top_at": "zone-boundary point k = (0, 0.5, −0.5)", "distance_to_the_next_valence_band_eV": 0.0}, "ground_state": {"method": "r²SCAN+rVV10", "program": "dft", "energy_above_hull_meV_per_atom": 2, "magnetic_order": "none"}, "notes_on_the_results": {"notes": ["The valence band comes within 0.02 eV of its top at Γ too.", "Holes, whose edge lies at the zone-boundary point k = (0, 0.5, −0.5): 5.84 mₑ at 2° from [011], 72 at 7° from the normal to the bc plane and 320 at 12° from [01−1], with a harmonic mean of 15.9. Their band comes within 0.02 eV of that edge at Γ, where the gap counts as direct. Their density-of-states mass, with all bands and valleys, is 13.9 mₑ. At the edge's own wavevector, the next band lies 0.13 eV lower. Among the states within 0.1 eV of the edge, that vertical distance falls to zero."], "on_the_method": {"known_error": "We have no test on crystals of molecules or on bands as narrow as its holes', whose masses depend strongly on the functional, and whose real carriers often hop as small polarons."}}, "run_times": {"this_property": ["r²SCAN+rVV10 single point with band energies, 6 runs (78 atoms, 18 k-points): from 20 s (bands at 1 k-point) to 2.1 min (bands at 265 k-points) on 16 vCPUs (Intel Xeon), summing to 7.7 min.", "BoltzTraP2, band interpolation and Boltzmann transport (78 atoms, 7 bands, 574 irreducible k-points): 6 s on 4 vCPUs (AMD EPYC).", "Together these used 2.1 vCPU-hours."]}}